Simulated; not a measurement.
{"formula": "BaSbO2Cl", "space_group": "Cmcm", "property": "point defect", "of": {"defect": "Fe on Sb's site"}, "method": {"name": "r²SCAN supercell at one k-point, searched from several starting structures in PBEsol, relaxed in VASP, given its energies by single points in our DFT code, corrected for its size, and set against HSE06's band edges", "program": "VASP 6.6.1 for the supercells' structures, with our DFT code for their energies, our DFT code for the band edges and the permittivity, and pydefect 0.10.1 for the correction", "known_error": "Twenty-nine levels of Ti to Cu, nearly all in tetrahedral semiconductors, were 0.2 eV from measured ones on average, but both in gaps of over 3.5 eV were 0.8 too high; formation energies were 0.5 eV off for Schottky and Frenkel pairs, nearly all in halides, and a like calculation of neutral oxygen vacancies was 0.8 eV off. All those tests but the oxygen vacancies' had VASP's energies for the supercells, and not our DFT code's. The cells weren't relaxed again in our DFT code, which would usually change the energies only slightly. A capture's relaxation and emission peak are more sensitive to that."}, "notes": ["Charges from +1 to −3 were calculated, in a supercell of 60 atoms whose images lie 11.1 Å apart. There, at one mean-value k-point, away from Γ, VASP relaxed 24 defect structures with PBEsol, and then, with r²SCAN, the best at each charge that the defect held. A relaxation stops, often at its first step in the second functional, once it is predicted to gain under 4 meV more in the first or 8 meV in the second, and that gain is counted. One that runs out of steps may have up to 50 meV left. The size correction (after Kumagai and Oba) uses a static permittivity of 9.1 to 12.3 by axis.", "Where Fe has a partly filled d or f shell, its levels are less sure, since r²SCAN misplaces such a shell.", "The remaining notes are on the crystal's structure and ground state.", "The gap in r²SCAN is typically 20 to 30% too narrow, by our tests."], "caution": "Some of these results are doubtful; see the notes after them.", "structure": {"cell": {"a": 5.88, "b": 12.924, "c": 5.544}, "sites": [["Ba", "4c", 0, 0.1278, 0.25], ["Sb", "4c", 0, 0.4311, 0.25], ["O", "8e", 0.2837, 0, 0], ["Cl", "4c", 0, 0.7518, 0.25]], "relaxed_in": "r²SCAN", "starting_structure": "a measured one from the Crystallography Open Database"}, "values": {"host_band_gap_eV": 3.98, "stable_charges": [1, 0, -1], "transition_levels": [{"charges": "+1/0", "above_valence_band_eV": 0.44, "below_conduction_band_eV": 3.54}, {"charges": "0/-1", "above_valence_band_eV": 2.29, "below_conduction_band_eV": 1.69}], "formation_energy_with_fermi_level_at_valence_band_top_eV": {"+1": 0.12, "0": 0.56, "-1": 2.85}, "formation_energy_with_fermi_level_in_mid_gap_eV": 0.56, "growth_for_these_energies": {"favours_the_defect": "most", "chemical_potentials_from_elements_at_0_K_eV": {"Fe": -0.42, "Sb": 0.0}, "in_equilibrium_with": ["solid BaCl₂ from the Materials Project", "solid BaFe₂O₄ from the Materials Project"]}, "unpaired_electrons": {"+1": 4, "0": 3, "-1": 4}, "capture_of_a_carrier": {"charge_before": -1, "captures": "hole", "zero_phonon_line_eV": 2.29, "relaxation_energy_eV": null, "mean_phonon_energy_meV": null, "huang_rhys_factor": null, "classical_barrier_to_nonradiative_capture_eV": null, "emission_peak_if_radiative_eV": null, "emission_width_at_300_K_eV": null}}, "ground_state": {"method": "r²SCAN", "program": "our DFT code", "energy_above_hull_meV_per_atom": 0, "magnetic_order": "none"}, "notes_on_the_results": {"notes": ["Aligned by the mean electrostatic potential, HSE06's valence-band top lies 0.44 eV below r²SCAN's, and its conduction-band bottom 0.23 eV above r²SCAN's, whose gap is 3.31 eV with the supercell's settings. These values leave out spin–orbit coupling, which narrows the ground state's gap by 0.02 eV. Unless it is said below, a deep level stays put while those edges move, so its depth changes by that edge's shift.", "The formation energies and levels are from single points in our DFT code with r²SCAN, at the same k-point, on the structures that VASP relaxed: the perfect cell's and the defect's at charges of +1, 0, −1 and −3. The elements' energies are our DFT code's too, as the chemical potentials are. The structures, the spins, the orbitals that decide which states count and the relaxation that follows a capture are VASP's. So are r²SCAN's own gap and band edges above, and the energy by which the perfect crystal traps a carrier, which therefore compares only roughly with the energies here. Any other structure's energy is VASP's, plus the two codes' difference at the nearest of those charges.", "At a charge of −1, with four unpaired electrons and 91% of the atoms' spin on one Fe, it has 4 O at 1.98 Å, where Sb had 4 O at 2.08 Å, and lies 0.6 Å off the site. At a charge of 0, with three unpaired electrons and 93% of the atoms' spin on one Fe, it has 4 O at 1.84 Å, where Sb had 4 O at 2.08 Å, and lies 0.8 Å off the site. At a charge of +1, with four unpaired electrons and 85% of the atoms' spin on one Fe, it has 4 O at 1.82 Å, where Sb had 4 O at 2.08 Å, and lies 1.1 Å off the site.", "At a charge of −1 the defect can capture a hole from the valence-band top, which frees 2.29 eV. The energy that the atoms then give to phonons is uncertain, since before they move the captured carrier may lie partly in a band, so it isn't given, and nor is what follows from it. Any error in HSE06's gap passes into these energies. Transitions within Fe's own d or f shells weren't calculated. The hole is taken from its band's edge, though by this method it first traps itself in this crystal, by 0.46 eV, which would lower the zero-phonon line by as much.", "With the Fermi level at the valence-band top, the formation energy is 13.15 eV at a charge of −3. By these runs that charge is never stable, and in a larger cell the defect may not keep it.", "Cl₂ and O₂ are taken as no richer than at 1000 K and 1 bar, and all else is at 0 K. With the Fermi level less than 1.13 eV below the conduction-band bottom its energy is below zero, so it would form until it had pushed the Fermi level back.", "The level (+1/0) lies inside r²SCAN's own valence band, and would leave the gap if it moved with that edge to HSE06's. By this method, the last hole at a charge of +1 is bound hardly more deeply, if at all, than one that traps itself in the perfect crystal, which gains 0.46 eV with its self-interaction avoided. So it may belong or pass to the host, and that charge may not be stable. Only the nearest neighbours are listed, so longer bonds may be left out. HSE06 often makes so wide a gap too narrow, by a few tenths of an eV or, in the widest, by over 2 eV, so levels may lie further from one edge or both than is given, and one just inside the true gap may be missed. The edges' error also passes into the formation energies of charged states, and of those with a shallow or localised carrier."]}, "run_times": {"this_property": ["Our DFT code, r²SCAN single point (10 atoms, 48 k-points): 7 s on 4 vCPUs (AMD EPYC).", "Our DFT code, HSE06 single point with band energies (10 atoms, 36 k-points, bands at 3 k-points): 43 s on 16 vCPUs (AMD EPYC).", "Our DFT code, r²SCAN single point with band energies (10 atoms, 90 k-points, bands at 4 k-points): 10 s on 4 vCPUs (AMD EPYC).", "Our DFT code, r²SCAN DFPT Γ-point phonons, permittivity and Born charges with their ground state (10 atoms, 48 k-points, further k-points of its own for the field's response): 26 s on 16 vCPUs (AMD EPYC).", "pydefect, finite-size charge corrections, 26 runs: 2 to 4 s each on 4 vCPUs, summing to 68 s.", "Our DFT code, r²SCAN single point, 5 runs (60 atoms, 1 k-point): from 32 s to 79 s (spin-polarised) on 4 vCPUs (Intel Xeon), summing to 4.9 min.", "Its runs, timed or not, include those on the perfect crystal, and any on an element, but not those behind its hull of competing phases."]}}